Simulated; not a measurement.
{"material": "Ca4In2N", "space_group": "I4_1/amd (141)", "method": "Plane-wave PAW DFT in our DFT code, on a perfect, fully ordered crystal, which may really be disordered, or stable only at another pressure or temperature. The main method, r²SCAN, relaxed it at 0 K within its space group, and searched its primitive cell for a lower electronic or magnetic state. Its Fermi surface is in r²SCAN, PBEsol, LAK (the meta-GGA of Lebeda, Aschebrock and Kümmel), HSE06 and r²SCAN with spin–orbit coupling, all from that structure and any moments, with no further search. Spin–orbit coupling is left out unless it's named. The interpolated bands were cut into sheets at a row of energies, for a thermal mean at 295 K, and Chambers's formula was summed over the electrons' semiclassical orbits on them, without magnetic breakdown. Except in any section on phonons, the scattering isn't calculated. Every state is assumed to have either the same mean free path λ or the same relaxation time, whose size then cancels from the weak-field Hall coefficient. In r²SCAN, PBEsol, LAK, HSE06 and r²SCAN with spin–orbit coupling the sheets are the program's coarser ones, since the run with the usual ones failed. The Hall tensors for assumed scattering in r²SCAN, PBEsol, LAK, HSE06 and r²SCAN with spin–orbit coupling, at 295 K, and any bands' parts of them, come instead from further runs, in which our own code summed the weak-field limit of Chambers's formula over the sheets' triangles, with no orbits. Those sheets were cut at the usual accuracy, though in PBEsol, LAK, HSE06 and r²SCAN with spin–orbit coupling without the program's optional refinement.", "definitions": "The Hall tensor R is that of E = (R B) × J, and is negative for electrons. Its mean is a third of its trace. The Hall density is 1/|eR|, from that mean, and counts the carriers only for a single round pocket. ρλ is the resistivity times an equal path, and its mean is that of the mean conductivity. The Hall mobility is the size of the mean R over the mean resistivity, so in an anisotropic metal it mixes directions. It's left out where the anisotropy is extreme, or puts it above the mobility for every choice of axes. The ballistic conductance is per area of the named plane. x lies along a, y in the plane of a and b, and z at right angles to both.", "tests": "Our tests, as shares of a Hall tensor's largest component (or of 0.5e-10 m³/C, if that is more), for assumed scattering: in the main method, finer meshes and sheets moved about 4,000 metals' tensors at 0 K by a median 0.3%, about one in 100 by over 10%, and the worst by 56%. Our own sum over the triangles stands in for the orbits where the usual sheets failed, where ρλ differs over tenfold between directions, or where the tensors at 0 and 295 K lie very far apart. In PBEsol, VASP with BoltzTraP2 repeated 131 cells of up to 8 atoms within a median 2.5% for equal paths and 5% for equal times, though a tenth were over about 20% off, and the worst 73%. The finer settings moved the mean transverse magnetoresistance at 100 T nm by a median 0.3% of itself and up to 20%, where it's over 0.001%. HSE06's k-mesh is twice as coarse as the others', and neither it nor the phonons' meshes were tested.", "lab_check": "Our Hall coefficients missed their lab check, which was fixed beforehand for equal paths. In 15 nonmagnetic compounds at room temperature, two of them silicides and none an aluminide, the main method's differed from the measured ones by a median 59%, with one sign wrong, and 5 of 14 elements' signs were wrong too. For equal times the compounds' differed by 57%, with no sign wrong. With the phonons' own scattering they differed by 39%, with no sign wrong, in the 14 that gave a value. Most of the measurements are of films or were read off figures, and three doubtful ones were left out. Other studies of three of our worst misses, which we looked for only afterwards, differ from those used by up to tenfold and lie nearer to ours, so these figures may overstate our errors up to twofold.", "doubts": ["Some of these results are doubtful; see the notes after them."], "with_the_phonons'_scattering": "Its phonons weren't calculated, so its stability is unchecked too.", "Hall_coefficient_at_295_K_for_assumed_scattering_1e-10_m3_C": {"r²SCAN": {"equal_mean_free_paths": {"field along a": 17.3, "field along c": 6.67, "mean": 13.7}, "equal_relaxation_times": {"field along a": 13.0, "field along c": 3.35, "mean": 9.77}}, "PBEsol": {"equal_mean_free_paths": {"field along a": 18.5, "field along c": 5.26, "mean": 14.1}, "equal_relaxation_times": {"field along a": 14.9, "field along c": 2.82, "mean": 10.8}}, "LAK": {"equal_mean_free_paths": {"field along a": 16.1, "field along c": 5.76, "mean": 12.6}, "equal_relaxation_times": {"field along a": 12.2, "field along c": 2.89, "mean": 9.07}}, "HSE06": {"equal_mean_free_paths": {"field along a": 14.8, "field along c": 7.29, "mean": 12.3}, "equal_relaxation_times": {"field along a": 11.1, "field along c": 3.79, "mean": 8.7}}, "r²SCAN with spin–orbit coupling": {"equal_mean_free_paths": {"field along a": 14.9, "field along c": 6.5, "mean": 12.1}, "equal_relaxation_times": {"field along a": 12.1, "field along c": 3.26, "mean": 9.16}}}, "its_mean_for_equal_paths": {"sign": "All 5 methods with a value have it positive, though they share that assumption.", "range_across_methods_1e-10_m3_C": 2.0, "as_percent_of_their_mean_size": 15.0}, "from_that_mean": {"r²SCAN": {"sign": "as of holes", "Hall_density_1e22_per_cm3": 0.455, "Hall_density_per_atom": 0.113, "Hall_mobility_for_each_nm_of_path_cm2_V_s": 3.68}, "PBEsol": {"sign": "as of holes", "Hall_density_1e22_per_cm3": 0.444, "Hall_density_per_atom": 0.11, "Hall_mobility_for_each_nm_of_path_cm2_V_s": 4.02}, "LAK": {"sign": "as of holes", "Hall_density_1e22_per_cm3": 0.494, "Hall_density_per_atom": 0.123, "Hall_mobility_for_each_nm_of_path_cm2_V_s": 3.49}, "HSE06": {"sign": "as of holes", "Hall_density_1e22_per_cm3": 0.509, "Hall_density_per_atom": 0.126, "Hall_mobility_for_each_nm_of_path_cm2_V_s": 3.15}, "r²SCAN with spin–orbit coupling": {"sign": "as of holes", "Hall_density_1e22_per_cm3": 0.516, "Hall_density_per_atom": 0.128, "Hall_mobility_for_each_nm_of_path_cm2_V_s": 3.18}}, "by_band_in_r²SCAN_for_equal_paths": {"about": "The bands near the Fermi level, upwards in energy, but for those with next to no part. Two that a screw axis sticks together on a face of the zone count as one.", "bands": [{"percent_of_the_conductivity": 0.1, "part_of_the_mean_Hall_coefficient_1e-10_m3_C": 0.155}, {"percent_of_the_conductivity": 1.5, "part_of_the_mean_Hall_coefficient_1e-10_m3_C": 2.42}, {"percent_of_the_conductivity": 18.2, "part_of_the_mean_Hall_coefficient_1e-10_m3_C": 9.88}, {"percent_of_the_conductivity": 48.5, "part_of_the_mean_Hall_coefficient_1e-10_m3_C": 2.3}, {"percent_of_the_conductivity": 31.8, "part_of_the_mean_Hall_coefficient_1e-10_m3_C": -1.03}]}, "magnetoresistance": {"about": "The rise of the resistivity in a field, in % and to no finer than 0.001, for equal paths. It depends only on the field times the path. A mean is over fields and currents along x, y and z. These values have no lab check.", "transverse_mean": {"r²SCAN": {"100 T nm": 1.9, "1000 T nm": 45.0}, "PBEsol": {"100 T nm": 2.8, "1000 T nm": 60.0}, "LAK": {"100 T nm": 2.1, "1000 T nm": 46.0}, "HSE06": {"100 T nm": 1.2, "1000 T nm": 38.0}, "r²SCAN with spin–orbit coupling": {"100 T nm": 1.7, "1000 T nm": 44.0}}, "longitudinal_mean": {"r²SCAN": {"100 T nm": 0.19, "1000 T nm": 1.3}, "PBEsol": {"100 T nm": 0.4, "1000 T nm": 2.8}, "LAK": {"100 T nm": 0.21, "1000 T nm": 1.5}, "HSE06": {"100 T nm": 0.036, "1000 T nm": 0.33}, "r²SCAN with spin–orbit coupling": {"100 T nm": 0.089, "1000 T nm": 0.95}}, "in_r²SCAN_at_100_T_nm": {"field along x": {"current along x": 0.077, "current along y": 0.53, "current along z": 2.0}, "field along y": {"current along x": 0.53, "current along y": 0.077, "current along z": 2.0}, "field along z": {"current along x": 3.1, "current along y": 3.1, "current along z": 0.42}}}, "Fermi_surface": {"r²SCAN": {"rho_lambda_1e-16_ohm_m2": {"along a": 27.5, "along c": 130.0, "mean": 37.3}, "mean_speed_1e5_m_s": 5.02, "ballistic_conductance_1e15_S_m2": {"(001)": 0.0472, "(100)": 0.229, "(110)": 0.244, "(101)": 0.228, "(111)": 0.243}}, "PBEsol": {"rho_lambda_1e-16_ohm_m2": {"along a": 25.5, "along c": 134.0, "mean": 34.9}, "mean_speed_1e5_m_s": 4.42, "ballistic_conductance_1e15_S_m2": {"(001)": 0.0477, "(100)": 0.244, "(110)": 0.265, "(101)": 0.242, "(111)": 0.264}}, "LAK": {"rho_lambda_1e-16_ohm_m2": {"along a": 26.8, "along c": 123.0, "mean": 36.2}, "mean_speed_1e5_m_s": 5.21, "ballistic_conductance_1e15_S_m2": {"(001)": 0.05, "(100)": 0.234, "(110)": 0.252, "(101)": 0.233, "(111)": 0.252}}, "HSE06": {"rho_lambda_1e-16_ohm_m2": {"along a": 28.8, "along c": 132.0, "mean": 38.9}, "mean_speed_1e5_m_s": 6.2, "ballistic_conductance_1e15_S_m2": {"(001)": 0.0449, "(100)": 0.22, "(110)": 0.232, "(101)": 0.219, "(111)": 0.231}}, "r²SCAN with spin–orbit coupling": {"rho_lambda_1e-16_ohm_m2": {"along a": 28.0, "along c": 133.0, "mean": 38.0}, "mean_speed_1e5_m_s": 4.94, "ballistic_conductance_1e15_S_m2": {"(001)": 0.0457, "(100)": 0.226, "(110)": 0.239, "(101)": 0.225, "(111)": 0.238}}}, "at_0_K": {"Hall_coefficient_1e-10_m3_C": {"r²SCAN": {"equal_mean_free_paths": {"field along a": 18.2, "field along c": 8.54, "mean": 15.0}, "equal_relaxation_times": {"field along a": 12.5, "field along c": 3.57, "mean": 9.52}}}, "largest_change_of_a_component_with_finer_meshes_and_sheets_in_r²SCAN": {"equal_mean_free_paths": {"1e-10_m3_C": 0.071, "percent_of_the_largest_component": 0.4}, "equal_relaxation_times": {"1e-10_m3_C": 0.04, "percent_of_the_largest_component": 0.3}}}, "copper_calculated_likewise": {"Hall_coefficient_at_295_K_1e-10_m3_C": {"with_the_phonons'_scattering": {"r²SCAN": -0.399, "PBEsol": -0.389, "RPBE": -0.477}, "equal_mean_free_paths": {"r²SCAN": -0.357, "PBEsol": -0.358, "LAK": -0.35, "HSE06": -0.375}, "equal_relaxation_times": {"r²SCAN": -0.452, "PBEsol": -0.453, "LAK": -0.444, "HSE06": -0.472}}, "transverse_magnetoresistance_at_100_T_nm_percent": {"r²SCAN": 0.027, "PBEsol": 0.027, "LAK": 0.027, "HSE06": 0.028}}, "structure_in_r²SCAN": {"conventional_cell": {"lengths_A": [4.9047, 4.9047, 28.9396], "angles_deg": [90.0, 90.0, 90.0]}, "primitive_vectors_A": [[-2.4524, 2.4524, 14.4698], [2.4524, -2.4524, 14.4698], [2.4524, 2.4524, -14.4698]], "fractional_sites": [["Ca", 0.2493, 0.2493, 0.0], ["Ca", 0.9993, 0.4993, 0.5], ["Ca", 0.5007, 0.0007, 0.5], ["Ca", 0.7507, 0.7507, 0.0], ["Ca", 0.9188, 0.9188, 0.0], ["Ca", 0.6688, 0.1688, 0.5], ["Ca", 0.8312, 0.3312, 0.5], ["Ca", 0.0812, 0.0812, 0.0], ["In", 0.4094, 0.4094, 0.0], ["In", 0.1594, 0.6594, 0.5], ["In", 0.3406, 0.8406, 0.5], ["In", 0.5906, 0.5906, 0.0], ["N", 0.75, 0.25, 0.5], ["N", 0.0, 0.0, 0.0]]}, "notes_on_the_results": {"doubts": ["In HSE06 the program warned of a possible lower state, with a gap or unpaired spins, though true metals can get that warning too. None was searched for.", "In r²SCAN its ρλ differs 4.7-fold between directions, so a polycrystal's Hall coefficient can lie far from this mean."]}, "run_times": ["relaxation of the crystal in our DFT code, with no result as it ran out of memory: 351 s on 32 vCPUs (Intel Xeon).", "r²SCAN relaxation of the crystal, with a search for lower electronic states, in our DFT code (14 atoms): 198 s on one H100.", "r²SCAN Fermi sheets at 295 K, with their orbits in a magnetic field, in our DFT code, in which at least one calculation stopped for want of memory: 322 s on 16 vCPUs (Intel Xeon).", "r²SCAN Fermi sheets at 295 K, with their orbits in a magnetic field, in our DFT code (14 atoms): 257 s on 16 vCPUs (Intel Xeon).", "r²SCAN Fermi sheets at 0 K, with their orbits in a magnetic field, in our DFT code, 2 runs (14 atoms): 104 to 369 s each on 16 vCPUs (AMD EPYC, Intel Xeon).", "PBEsol Fermi sheets at 295 K, with their orbits in a magnetic field, in our DFT code, in which at least one calculation stopped for want of memory: 288 s on 16 vCPUs (Intel Xeon).", "PBEsol Fermi sheets at 295 K, with their orbits in a magnetic field, in our DFT code (14 atoms): 124 s on 16 vCPUs (AMD EPYC).", "LAK Fermi sheets at 295 K, with their orbits in a magnetic field, in our DFT code, in which at least one calculation stopped for want of memory: 145 s on 16 vCPUs (AMD EPYC).", "LAK Fermi sheets at 295 K, with their orbits in a magnetic field, in our DFT code (14 atoms): 179 s on 16 vCPUs (AMD EPYC 9755).", "HSE06 Fermi sheets at 295 K, with their orbits in a magnetic field, in our DFT code, in which at least one calculation stopped for want of memory: 2,158 s on 16 vCPUs (AMD EPYC).", "HSE06 Fermi sheets at 295 K, with their orbits in a magnetic field, in our DFT code (14 atoms): 1,057 s on 16 vCPUs (AMD EPYC 9755).", "r²SCAN with spin–orbit coupling Fermi sheets at 295 K, with their orbits in a magnetic field, in our DFT code, in which at least one calculation stopped for want of memory, 2 runs: 332 to 704 s each on 16 vCPUs (Intel Xeon).", "r²SCAN with spin–orbit coupling Fermi sheets at 295 K, with their orbits in a magnetic field, in our DFT code (14 atoms): 480 s on 32 vCPUs (Intel Xeon).", "r²SCAN Fermi sheets at 295 K, for the sum over their triangles, in our DFT code (14 atoms): 377 s on 16 vCPUs (AMD EPYC).", "PBEsol Fermi sheets at 295 K, for the sum over their triangles, in our DFT code (14 atoms): 140 s on 16 vCPUs (Intel Xeon).", "LAK Fermi sheets at 295 K, for the sum over their triangles, in our DFT code (14 atoms): 136 s on 16 vCPUs (AMD EPYC).", "HSE06 Fermi sheets at 295 K, for the sum over their triangles, in our DFT code (14 atoms): 2,282 s on 16 vCPUs (AMD EPYC).", "r²SCAN with spin–orbit coupling Fermi sheets at 295 K, for the sum over their triangles, in our DFT code, in which at least one calculation stopped for want of memory: 200 s on 16 vCPUs (AMD EPYC).", "r²SCAN with spin–orbit coupling Fermi sheets at 295 K, for the sum over their triangles, in our DFT code (14 atoms): 392 s on 32 vCPUs (Intel Xeon)."]}